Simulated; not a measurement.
{"title": "The residual resistivity of Ru (hcp) with Co on sites of Ru, 3.1 for each 100 of all its sites", "composition, at.%": {"Ru": 96.9, "Co": 3.1}, "the perfect crystal": "Ru (hcp), P6_3/mmc (194)", "series": ["The residual resistivity of Ru (hcp) with Co on sites of Ru", "The residual resistivity of Ru (hcp) with defects, about 3 for each 100 of all the crystal's sites", "The residual resistivity of metals with Co on sites of the host, about 3 for each 100 of all the crystal's sites"], "method": "The Kubo–Greenwood formula, summed by our own script on the levels and velocities of plane-wave PAW DFT in VASP 6.6.1, in PBEsol, r²SCAN and LDA, all on structures that PBEsol relaxed at 400 eV on 2×2×2 k-points. Each method has one self-consistent run on each cell, on 8 other inequivalent k-points, at 400 eV, with a Gaussian smearing of 0.1 eV and the PBE PAW datasets Co and Ru. The moments are collinear and began parallel, but were free to turn over, and no other magnetic order was tried. Each spin's resistivity is fitted alone, and the two are combined in parallel, as if no spin flipped. PBEsol comes first, since r²SCAN tends to overestimate metals' moments. Since weak moments are easily lost, each run's charge first settled without spin, and moments of 0.8 μB on each Co then had 20 steps of plain mixing, before Pulay's. The atoms' relaxation lacked that care, and may have had smaller moments or none. The perfect crystal was run without spin. A periodic cell conducts perfectly by itself, so each one's conductivity, as a mean over directions, was summed with an added scattering rate η of 0.1 to 0.5 eV (a Lorentzian's half width), and fitted to 1/(ρ + aη) + cη. The result is the cells' mean ρ, and the extrapolation is our own. The atoms are at rest, so it leaves out phonons, as well as grain boundaries, surfaces, spin–orbit coupling and localisation beyond the cell.", "structures found by": "Three supercells of different shapes each had 192 Ru sites. In each, 6 random Ru atoms were replaced by Co. Each cell was shaken and relaxed on the learned potential PET-MAD, and PBEsol then relaxed its atoms and its cell. The disorder is frozen in, and wasn't annealed. We didn't calculate whether the crystal would hold so much, or would hold it in this form, so a real film may instead have other defects, clusters or a second phase.", "our tests": "We compared about 680 of our results with about 3 defects for each 100 sites, in PBEsol, with the dilute limit by another method and program, which they needn't match exactly. In hosts with ample carriers, about 530 defects with no spin gave a median of 0.99 times that limit, with four fifths between 0.78 and 1.22 times, and all between 0.3 and 2.5. Another 70 weak scatterers, whose limit is under 5 µΩ·cm, gave 0.8 to 2.3 times, and 34 that were run with spin 0.2 to 1.9. In semimetals and other hosts with few carriers, 46 gave 0.1 to 3.3 times. That leaves out the cases that we call unresolved and ten whose guests lay in another place, and no larger amount was compared. The functionals share these errors, so their spread is no bound on them.", "lab check": "This method narrowly passed its lab check on crystals. r²SCAN (or PBEsol, for three with moments) was off by a factor of 1.32 on average, where our limit for passing is 1.35, against the measured residual resistivities of 21 crystals with 2 to 26% of vacancies or solutes. It gave 0.6 to 1.3 times the measured value, but 3.5 times for one nitride whose perfect crystal is unstable. It put in the right order all ten pairs that differ only in amount, and whose measured values differ by over 20%. None had interstitials or exchanged atoms, and none was of NiAl, TiN, Ru, Mo, Rh or Ir.", "doubts": ["Some of these results are doubtful; see the notes after them."], "results": {"PBEsol": {"the same for the perfect crystal, which should give zero, µΩ·cm": 0.3, "states at the Fermi level, per eV and atom": 0.92, "the perfect crystal's states there": 0.85, "mean and largest size of an atom's moment, μB": [0.0, 0.37]}, "LDA": {"the same for each spin alone, along the starting moments and against them, as a mean over the cells with spin, µΩ·cm": [6.3, 6.2], "the same for the perfect crystal, which should give zero, µΩ·cm": 0.3, "states at the Fermi level, per eV and atom": 0.92, "the perfect crystal's states there": 0.86, "mean and largest size of an atom's moment, μB": [0.0, 0.06], "each cell's net moment and the sum of its atoms' moments' sizes, μB": [[0.0, 0.0], [0.1, 0.1], [0.0, 0.0]]}}, "the methods' range, as % of their mean": 77, "the resistivity over the number of defects for each 100 of all the sites, µΩ·cm": {"PBEsol": 0.99, "LDA": 0.99}, "each element's rough share of the states at the Fermi level within the atoms' spheres, in PBEsol, %": {"Ru": 94, "Co": 6}, "the relaxed cells, in PBEsol": {"density, g/cm³": 12.6, "the perfect crystal's density, g/cm³": 12.7, "swelling over the perfect crystal with as many sites, % by volume (unsure by 0.5 points or more)": -0.7, "the largest principal strain of any cell against the perfect crystal, at equal volumes, % (unsure by up to 2 points)": 0.1, "rms move of the atoms from their sites, Å": 0.02, "shortest and typical distance from an atom of the first element to the nearest of the second, Å": {"Co–Co": [2.6, 3.69], "Co–Ru": [2.58, 2.58], "Ru–Ru": [2.59, 2.61]}}, "the first cell": {"vectors, Å": [[5.362, -9.286, -8.449], [10.723, 0.002, 8.446], [-5.362, -9.284, 8.445]], "atoms, Å": [["Co", 0.01, -7.74, 1.05], ["Co", 6.7, -8.53, -1.06], ["Co", 6.7, -10.04, -3.17], ["Co", 5.36, -1.55, 3.17], ["Co", 8.04, -3.09, 5.28], ["Co", 1.34, -3.87, -1.05], ["Ru", 1.34, -14.7, 1.06], ["Ru", 2.69, -15.49, 3.17], ["Ru", 0.0, -12.38, 1.05], ["Ru", 1.34, -13.15, 3.17], ["Ru", 0.0, -12.38, 5.28], ["Ru", 1.32, -13.15, 7.4], ["Ru", -1.34, -10.06, 5.28], ["Ru", 0.0, -10.83, 7.39], ["Ru", -2.68, -7.74, 5.27], ["Ru", -1.35, -8.53, 7.4], ["Ru", 2.68, -17.03, 1.06], ["Ru", 4.02, -17.81, 3.17], ["Ru", 4.01, -14.72, 5.28], ["Ru", 5.36, -15.48, 7.39], ["Ru", 2.67, -12.37, 1.05], ["Ru", 4.02, -13.16, 3.16], ["Ru", 2.67, -12.38, 5.28], ["Ru", 4.01, -13.17, 7.39], ["Ru", 1.34, -10.04, 1.05], ["Ru", 2.68, -10.83, 3.16], ["Ru", 1.34, -10.05, 5.27], ["Ru", 2.67, -10.83, 7.39], ["Ru", 1.32, -10.07, 9.52], ["Ru", 2.66, -10.85, 11.63], ["Ru", 1.32, -8.5, 3.15], ["Ru", 0.0, -7.74, 5.28], ["Ru", 1.34, -8.52, 7.39], ["Ru", -0.01, -7.74, 9.5], ["Ru", 1.33, -8.53, 11.61], ["Ru", -1.33, -5.4, 5.27], ["Ru", 0.0, -6.19, 7.39], ["Ru", 4.02, -14.7, 1.05], ["Ru", 5.36, -15.48, 3.17], ["Ru", 2.68, -12.38, -3.18], ["Ru", 4.03, -13.14, -1.06], ["Ru", 6.7, -14.7, 5.28], ["Ru", 8.04, -15.47, 7.39], ["Ru", 5.36, -12.37, 1.04], ["Ru", 6.7, -13.15, 3.16], ["Ru", 5.36, -12.38, 5.28], ["Ru", 6.7, -13.15, 7.39], ["Ru", 5.35, -12.38, 9.5], ["Ru", 6.7, -13.15, 11.62], ["Ru", 4.04, -10.06, -3.17], ["Ru", 5.4, -10.8, -1.08], ["Ru", 4.03, -10.06, 1.04], ["Ru", 5.37, -10.83, 3.16], ["Ru", 4.02, -10.06, 5.27], ["Ru", 5.36, -10.83, 7.39], ["Ru", 4.02, -10.06, 9.51], ["Ru", 5.34, -10.84, 11.62], ["Ru", 2.68, -7.74, -3.16], ["Ru", 4.03, -8.5, -1.06], ["Ru", 2.66, -7.73, 1.05], ["Ru", 4.03, -8.5, 3.16], ["Ru", 2.68, -7.73, 5.27], ["Ru", 4.03, -8.51, 7.39], ["Ru", 2.68, -7.74, 9.5], ["Ru", 4.02, -8.51, 11.61], ["Ru", 8.04, -17.03, 5.28], ["Ru", 9.39, -17.81, 7.39], ["Ru", 1.33, -5.4, 1.04], ["Ru", 2.68, -6.18, 3.16], ["Ru", 1.34, -5.42, 5.27], ["Ru", 2.68, -6.19, 7.38], ["Ru", 6.7, -14.7, 1.05], ["Ru", 8.03, -15.48, 3.16], ["Ru", 0.02, -3.1, 1.04], ["Ru", 1.34, -3.87, 3.17], ["Ru", 5.37, -12.36, -3.17], ["Ru", 6.71, -13.15, -1.07], ["Ru", 9.38, -14.7, 9.51], ["Ru", 0.0, -15.48, 3.18], ["Ru", 8.04, -12.38, 5.27], ["Ru", 9.38, -13.15, 7.39], ["Ru", 8.05, -12.37, 9.5], ["Ru", -1.35, -13.16, 3.18], ["Ru", 6.7, -10.03, 1.04], ["Ru", 8.04, -10.83, 3.16], ["Ru", 6.7, -10.06, 5.28], ["Ru", 8.04, -10.83, 7.39], ["Ru", 6.7, -10.06, 9.51], ["Ru", 8.04, -10.83, 11.62], ["Ru", 6.7, -10.06, 13.73], ["Ru", -2.69, -10.85, 7.4], ["Ru", 5.39, -7.77, -3.15], ["Ru", 5.37, -7.75, 1.04], ["Ru", 6.7, -8.51, 3.16], ["Ru", 5.37, -7.72, 5.28], ["Ru", 6.71, -8.51, 7.39], ["Ru", 5.37, -7.73, 9.5], ["Ru", 6.7, -8.51, 11.61], ["Ru", 5.36, -7.75, 13.72], ["Ru", -4.02, -8.51, 7.39], ["Ru", 4.02, -5.43, -3.16], ["Ru", 5.37, -6.21, -1.05], ["Ru", 4.02, -5.42, 1.05], ["Ru", 5.36, -6.19, 3.16], ["Ru", 4.01, -5.4, 5.27], ["Ru", 5.36, -6.18, 7.38], ["Ru", 4.02, -5.41, 9.49], ["Ru", 5.36, -6.19, 11.61], ["Ru", 9.38, -14.7, 5.27], ["Ru", 10.72, -15.48, 7.39], ["Ru", -2.71, -12.39, 5.3], ["Ru", 4.02, -3.88, -1.05], ["Ru", 2.66, -3.12, 1.05], ["Ru", 4.03, -3.85, 3.16], ["Ru", 2.68, -3.08, 5.27], ["Ru", 4.02, -3.85, 7.38], ["Ru", 8.04, -12.37, 1.04], ["Ru", 9.38, -13.15, 3.16], ["Ru", 1.34, -0.78, 1.05], ["Ru", 2.68, -1.54, 3.17], ["Ru", 8.01, -10.8, -1.08], ["Ru", 0.0, -17.03, 1.06], ["Ru", 6.7, -8.54, -5.27], ["Ru", 10.72, -12.38, 5.28], ["Ru", 1.34, -13.15, -1.06], ["Ru", 9.38, -10.06, 1.04], ["Ru", 10.73, -10.83, 3.16], ["Ru", 9.38, -10.05, 5.28], ["Ru", 10.73, -10.82, 7.39], ["Ru", 9.39, -10.04, 9.5], ["Ru", 0.0, -10.83, 3.17], ["Ru", 8.01, -7.77, -3.16], ["Ru", 9.36, -8.52, -1.07], ["Ru", 8.02, -7.74, 1.04], ["Ru", 9.38, -8.51, 3.16], ["Ru", 8.05, -7.73, 5.28], ["Ru", 9.41, -8.48, 7.4], ["Ru", 8.06, -7.73, 9.5], ["Ru", -1.32, -8.5, 3.15], ["Ru", 1.34, -14.7, 5.28], ["Ru", 8.03, -6.21, -1.05], ["Ru", 6.7, -5.41, 1.06], ["Ru", 8.04, -6.18, 3.17], ["Ru", 6.71, -5.4, 5.27], ["Ru", 8.04, -6.19, 7.39], ["Ru", 6.7, -5.41, 9.49], ["Ru", 8.05, -6.18, 11.6], ["Ru", 12.07, -14.7, 5.27], ["Ru", 2.69, -15.48, -1.06], ["Ru", 5.36, -3.07, 1.07], ["Ru", 6.71, -3.84, 3.18], ["Ru", 5.38, -3.07, 5.26], ["Ru", 6.73, -3.86, 7.37], ["Ru", 10.73, -12.38, 1.04], ["Ru", 12.07, -13.15, 3.16], ["Ru", -1.32, -10.08, 9.53], ["Ru", 9.38, -10.07, -3.18], ["Ru", 10.72, -10.83, -1.07], ["Ru", 12.08, -10.05, 5.28], ["Ru", 2.68, -10.83, -1.06], ["Ru", 10.72, -7.74, 1.05], ["Ru", 12.06, -8.51, 3.17], ["Ru", 10.72, -7.73, 5.28], ["Ru", 1.33, -8.5, -1.05], ["Ru", 9.38, -5.41, 1.06], ["Ru", 10.73, -6.18, 3.17], ["Ru", 9.38, -5.4, 5.28], ["Ru", 10.73, -6.19, 7.4], ["Ru", 9.39, -5.42, 9.49], ["Ru", 0.0, -6.21, 3.14], ["Ru", 2.68, -12.38, 9.51], ["Ru", 9.37, -3.86, 3.19], ["Ru", 9.38, -3.86, 7.38], ["Ru", 8.05, -3.1, 9.49], ["Ru", -1.33, -3.86, 3.16], ["Ru", 6.68, -0.8, 5.26], ["Ru", 8.03, -1.57, 7.37], ["Ru", 12.07, -10.06, 1.05], ["Ru", 13.41, -10.84, 3.17], ["Ru", 5.36, -17.03, 5.27], ["Ru", 12.05, -8.52, -1.06], ["Ru", 13.41, -7.74, 1.05], ["Ru", 4.03, -8.51, -5.27], ["Ru", 6.7, -14.7, 9.5], ["Ru", 13.4, -6.19, 3.18], ["Ru", 12.06, -5.39, 5.3], ["Ru", 2.67, -6.17, -1.05], ["Ru", 10.73, -3.11, 5.3], ["Ru", 4.01, -10.07, 13.73], ["Ru", 10.73, -1.56, 7.39], ["Ru", 14.75, -10.07, 1.06], ["Ru", 5.39, -10.83, -5.28]]}, "notes_on_the_results": {"doubts": ["In r²SCAN a higher range of η moves the value by over 20%.", "Its moments began parallel, and its electrons' spins never flip. Unaligned moments or spin–orbit coupling could raise the value, perhaps severalfold, as in r²SCAN one spin conducts 20 times as well as the other. r²SCAN tends to overestimate metals' moments.", "The perfect crystal should give zero, but gives 0.27 µΩ·cm in r²SCAN, as the fit can take low transitions between a crystal's own bands for scattering. This value may be too high by about as much.", "The methods differ by over 30%."]}, "run_times": ["relaxations with the learned potential PET-MAD, and not DFT, 4 runs (192 atoms): 26 to 36 s each on 4 vCPUs (AMD EPYC, Intel Xeon).", "PBEsol test for moments, in VASP, 3 runs (192 atoms): 2,979 to 3,462 s each on 32 vCPUs (AMD EPYC).", "PBEsol relaxation, in VASP, 4 runs (192 atoms): 1,174 to 2,231 s each on 32 vCPUs (AMD EPYC).", "r²SCAN single point with optical matrix elements, in VASP, 6 runs (192 atoms): 1,785 to 11,633 s each on 32 vCPUs (AMD EPYC, Intel Xeon).", "PBEsol single point with optical matrix elements, in VASP, 6 runs (192 atoms): 1,512 to 7,862 s each on 32 vCPUs (AMD EPYC, Intel Xeon).", "LDA single point with optical matrix elements, in VASP, 6 runs (192 atoms): 1,938 to 7,322 s each on 32 vCPUs (AMD EPYC, Intel Xeon)."]}